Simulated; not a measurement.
{"title": "The residual resistivity of TaC (rock salt) with S on sites of C, 2.9 for each 100 of all its sites, which is 6% of its C sites", "composition, at.%": {"Ta": 50.0, "C": 47.1, "S": 2.9}, "the perfect crystal": "TaC (rock salt), Fm-3m (225)", "series": ["The residual resistivity of TaC (rock salt) with S on sites of C", "The residual resistivity of TaC (rock salt) with defects, about 3 for each 100 of all the crystal's sites", "The residual resistivity of carbides with S on sites of C, about 3 for each 100 of all the crystal's sites"], "method": "The Kubo–Greenwood formula, summed by our own script on the levels and velocities of plane-wave PAW DFT in VASP 6.6.1, in r²SCAN, PBEsol and LDA, all on structures that PBEsol relaxed at 520 eV on 2×2×2 k-points. Each method has one self-consistent run on each cell, on 8 other inequivalent k-points, at 400 eV, with a Gaussian smearing of 0.1 eV and the PBE PAW datasets C, S and Ta. The runs have no spin, and no moments were tried. A periodic cell conducts perfectly by itself, so each one's conductivity, as a mean over directions, was summed with an added scattering rate η of 0.1 to 0.5 eV (a Lorentzian's half width), and fitted to 1/(ρ + aη) + cη. The result is the cells' mean ρ, and the extrapolation is our own. The atoms are at rest, so it leaves out phonons, as well as grain boundaries, surfaces, spin–orbit coupling and localisation beyond the cell.", "structures found by": "Three supercells of different shapes each had 104 Ta and 104 C sites. In each, 6 random C atoms were replaced by S. Each cell was shaken and relaxed on the learned potential PET-MAD, and PBEsol then relaxed its atoms and its cell. The disorder is frozen in, and wasn't annealed. We didn't calculate whether the crystal would hold so much, or would hold it in this form, so a real film may instead have other defects, clusters or a second phase.", "our tests": "We compared about 680 of our results with about 3 defects for each 100 sites, in PBEsol, with the dilute limit by another method and program, which they needn't match exactly. In hosts with ample carriers, about 530 defects with no spin gave a median of 0.99 times that limit, with four fifths between 0.78 and 1.22 times, and all between 0.3 and 2.5. Another 70 weak scatterers, whose limit is under 5 µΩ·cm, gave 0.8 to 2.3 times, and 34 that were run with spin 0.2 to 1.9. In semimetals and other hosts with few carriers, 46 gave 0.1 to 3.3 times. That leaves out the cases that we call unresolved and ten whose guests lay in another place, and no larger amount was compared. The functionals share these errors, so their spread is no bound on them.", "lab check": "This method narrowly passed its lab check on crystals. r²SCAN (or PBEsol, for three with moments) was off by a factor of 1.32 on average, where our limit for passing is 1.35, against the measured residual resistivities of 21 crystals with 2 to 26% of vacancies or solutes. It gave 0.6 to 1.3 times the measured value, but 3.5 times for one nitride whose perfect crystal is unstable. It put in the right order all ten pairs that differ only in amount, and whose measured values differ by over 20%. None had interstitials or exchanged atoms, and none was of NiAl, TiN, Ru, Mo, Rh or Ir.", "results": {"r²SCAN": {"the residual resistivity, in µΩ·cm": 30.9, "the same from each cell alone, µΩ·cm": [29.7, 37.0, 26.2], "the same from η of 0.2 to 0.6 eV, µΩ·cm": 32.9, "the same for the perfect crystal, which should give zero, µΩ·cm": 0.1, "states at the Fermi level, per eV and atom": 0.31, "the perfect crystal's states there": 0.31}, "PBEsol": {"the residual resistivity, in µΩ·cm": 29.4, "the same from each cell alone, µΩ·cm": [28.9, 34.5, 24.8], "the same from η of 0.2 to 0.6 eV, µΩ·cm": 31.4, "the same for the perfect crystal, which should give zero, µΩ·cm": 0.1, "states at the Fermi level, per eV and atom": 0.33, "the perfect crystal's states there": 0.32}, "LDA": {"the residual resistivity, in µΩ·cm": 29.7, "the same from each cell alone, µΩ·cm": [29.2, 34.6, 25.2], "the same from η of 0.2 to 0.6 eV, µΩ·cm": 31.7, "the same for the perfect crystal, which should give zero, µΩ·cm": 0.1, "states at the Fermi level, per eV and atom": 0.33, "the perfect crystal's states there": 0.32}}, "the methods' range, as % of their mean": 5, "the resistivity over the number of defects for each 100 of all the sites, µΩ·cm": {"r²SCAN": 11, "PBEsol": 10, "LDA": 10}, "each element's rough share of the states at the Fermi level within the atoms' spheres, in r²SCAN, %": {"Ta": 86, "C": 14, "S": 1}, "the relaxed cells, in PBEsol": {"density, g/cm³": 14.3, "the perfect crystal's density, g/cm³": 14.6, "swelling over the perfect crystal with as many sites, % by volume (unsure by 0.5 points or more)": 2.6, "the largest principal strain of any cell against the perfect crystal, at equal volumes, % (unsure by up to 2 points)": 0.1, "rms move of the atoms from their sites, Å": 0.1, "shortest and typical distance from an atom of the first element to the nearest of the second, Å": {"S–S": [2.88, 4.82], "S–C": [3.01, 3.11], "S–Ta": [2.35, 2.44], "C–C": [3.0, 3.12], "C–Ta": [2.03, 2.22], "Ta–Ta": [2.82, 3.02]}}, "the first cell": {"vectors, Å": [[6.715, -8.96, 6.726], [-11.203, -6.729, 0.0], [4.474, -6.717, -11.205]], "atoms, Å": [["C", -2.34, -17.93, -4.47], ["C", -2.24, -8.96, -8.96], ["C", 6.73, -15.68, -2.24], ["C", 8.95, -13.45, -2.31], ["C", -0.01, -17.93, -2.24], ["C", 2.31, -11.2, -6.74], ["C", 4.48, -8.97, -6.74], ["C", -4.48, -13.45, -6.73], ["C", 2.22, -13.35, -4.56], ["C", 4.48, -11.19, -4.48], ["C", -4.55, -15.7, -4.48], ["C", 2.24, -15.68, -2.23], ["C", 4.48, -13.43, -2.25], ["C", 6.7, -11.2, -2.23], ["C", -2.25, -15.69, -2.24], ["C", -4.47, -9.05, -6.64], ["C", 4.48, -15.61, 0.01], ["C", 6.79, -13.44, 0.0], ["C", -2.25, -17.93, 0.01], ["C", 0.01, -8.95, -6.73], ["C", 2.24, -6.72, -6.74], ["C", -6.79, -11.22, -6.72], ["C", -2.24, -13.44, -4.49], ["C", -0.03, -11.15, -4.48], ["C", 2.24, -9.01, -4.48], ["C", 4.46, -6.71, -4.55], ["C", -4.42, -11.21, -4.47], ["C", 0.0, -13.45, -2.25], ["C", 2.23, -11.2, -2.23], ["C", 4.46, -8.95, -2.23], ["C", -4.51, -13.45, -2.24], ["C", 0.0, -15.67, 0.08], ["C", 4.48, -11.27, 0.0], ["C", -4.5, -15.68, 0.0], ["C", -4.49, -6.72, -4.46], ["C", 4.39, -13.44, 2.26], ["C", 6.72, -11.19, 2.25], ["C", -2.26, -15.61, 2.25], ["C", -2.24, -8.95, -4.47], ["C", -0.01, -6.71, -4.48], ["C", -6.73, -8.97, -4.46], ["C", -2.25, -11.2, -2.17], ["C", -0.02, -8.95, -2.24], ["C", 2.23, -6.71, -2.25], ["C", -6.74, -11.21, -2.23], ["C", -2.26, -13.44, 0.0], ["C", 0.0, -11.19, 0.0], ["C", 2.22, -8.89, 0.01], ["C", -4.5, -11.2, 0.0], ["C", 0.0, -13.43, 2.25], ["C", 2.23, -11.19, 2.24], ["C", 4.47, -8.96, 2.25], ["C", -4.51, -13.45, 2.24], ["C", -6.73, -6.72, -2.24], ["C", 2.23, -13.44, 4.55], ["C", 4.48, -11.21, 4.49], ["C", -4.49, -15.71, 4.48], ["C", -4.49, -8.95, -2.23], ["C", -2.26, -6.72, -2.24], ["C", 0.0, -4.48, -2.24], ["C", -8.97, -8.97, -2.24], ["C", -2.25, -8.95, -0.01], ["C", -0.09, -6.72, 0.0], ["C", 2.24, -4.48, 0.08], ["C", -6.73, -8.89, 0.0], ["C", -2.25, -11.2, 2.18], ["C", 0.0, -8.96, 2.24], ["C", 2.23, -6.72, 2.26], ["C", -6.73, -11.22, 2.24], ["C", -2.26, -13.43, 4.48], ["C", -0.01, -11.19, 4.48], ["C", 2.25, -8.97, 4.48], ["C", 4.47, -6.74, 4.54], ["C", 0.0, -17.94, -6.72], ["C", -6.73, -4.48, -0.06], ["C", 6.77, -17.91, -4.47], ["C", 8.96, -15.71, -4.48], ["C", -0.01, -20.27, -4.48], ["C", -4.48, -6.72, 0.0], ["C", -2.24, -4.48, 0.01], ["C", 0.0, -2.25, 0.0], ["C", -8.97, -6.78, 0.0], ["C", -4.48, -8.96, 2.17], ["C", -2.25, -6.71, 2.23], ["C", 0.0, -4.48, 2.25], ["C", -4.49, -15.69, -8.95], ["C", 2.24, -15.68, -6.74], ["C", 4.49, -13.44, -6.74], ["C", 6.7, -11.21, -6.72], ["C", -2.23, -15.77, -6.71], ["C", 4.57, -15.67, -4.49], ["C", 6.71, -13.44, -4.48], ["C", -2.25, -13.43, -8.95], ["C", -0.01, -11.2, -8.96], ["C", 2.25, -8.97, -8.97], ["C", 4.48, -6.74, -8.97], ["C", -4.48, -11.21, -8.97], ["C", -0.01, -13.44, -6.73], ["S", 0.04, -15.75, -4.48], ["S", -2.22, -11.22, -6.72], ["S", 2.22, -13.44, -0.01], ["S", 2.24, -4.46, -4.47], ["S", 4.46, -6.71, -0.01], ["S", 2.17, -17.87, -4.47], ["Ta", 6.71, -13.43, -6.71], ["Ta", 2.22, -20.36, -4.49], ["Ta", 4.67, -17.91, -4.49], ["Ta", 6.71, -15.66, -4.48], ["Ta", 8.94, -13.48, -4.49], ["Ta", -0.02, -13.4, -8.96], ["Ta", 2.24, -11.19, -8.97], ["Ta", 4.48, -8.97, -8.97], ["Ta", -2.26, -17.9, -6.71], ["Ta", 0.02, -15.7, -6.95], ["Ta", 2.25, -13.46, -6.71], ["Ta", 4.45, -11.2, -6.73], ["Ta", -0.26, -18.18, -4.49], ["Ta", 2.49, -15.46, -4.51], ["Ta", 4.49, -13.42, -4.5], ["Ta", 6.72, -11.22, -4.47], ["Ta", -0.01, -20.19, -2.26], ["Ta", 2.23, -17.93, -2.02], ["Ta", 4.47, -15.67, -2.24], ["Ta", 6.71, -13.43, -2.25], ["Ta", -4.48, -13.45, -8.95], ["Ta", -2.25, -11.17, -9.18], ["Ta", 0.01, -8.97, -8.95], ["Ta", 2.25, -6.75, -8.97], ["Ta", -4.5, -15.72, -6.72], ["Ta", -2.24, -13.68, -6.72], ["Ta", 0.23, -11.19, -6.74], ["Ta", 2.24, -8.95, -6.75], ["Ta", 4.46, -6.73, -6.7], ["Ta", -2.46, -15.68, -4.46], ["Ta", -0.03, -13.23, -4.51], ["Ta", 2.24, -11.17, -4.49], ["Ta", 4.5, -8.97, -4.49], ["Ta", -2.26, -17.9, -2.23], ["Ta", 0.02, -15.68, -2.01], ["Ta", 2.23, -13.45, -2.47], ["Ta", 4.46, -11.21, -2.23], ["Ta", -0.03, -17.95, 0.04], ["Ta", 2.24, -15.88, 0.04], ["Ta", 4.67, -13.43, 0.0], ["Ta", 6.72, -11.21, 0.02], ["Ta", -4.68, -11.2, -6.74], ["Ta", -2.21, -8.77, -6.71], ["Ta", 0.02, -6.71, -6.72], ["Ta", 2.25, -4.49, -6.93], ["Ta", -4.47, -13.44, -4.5], ["Ta", -2.29, -11.19, -4.26], ["Ta", -0.02, -8.99, -4.49], ["Ta", 2.2, -6.93, -4.51], ["Ta", -4.52, -15.69, -2.22], ["Ta", -2.24, -13.47, -2.26], ["Ta", 0.02, -11.2, -2.21], ["Ta", 2.23, -8.94, -2.23], ["Ta", 4.46, -6.71, -2.47], ["Ta", -2.26, -15.69, 0.0], ["Ta", -0.23, -13.42, 0.01], ["Ta", 2.24, -10.99, 0.01], ["Ta", 4.48, -9.15, 0.02], ["Ta", -2.26, -17.7, 2.25], ["Ta", 0.0, -15.65, 2.23], ["Ta", 2.25, -13.44, 2.46], ["Ta", 4.46, -11.2, 2.24], ["Ta", -6.52, -11.21, -4.46], ["Ta", -4.47, -8.96, -4.49], ["Ta", -2.26, -6.71, -4.47], ["Ta", -0.21, -4.46, -4.47], ["Ta", -4.51, -11.21, -2.21], ["Ta", -2.25, -8.94, -2.23], ["Ta", -0.01, -6.69, -2.25], ["Ta", 2.24, -4.5, -2.01], ["Ta", -4.29, -13.44, -0.01], ["Ta", -2.26, -11.18, 0.01], ["Ta", -0.02, -8.95, 0.0], ["Ta", 2.01, -6.75, 0.02], ["Ta", -4.52, -15.68, 2.24], ["Ta", -2.26, -13.47, 2.26], ["Ta", 0.01, -11.21, 2.22], ["Ta", 2.24, -8.93, 2.25], ["Ta", 4.46, -6.73, 2.46], ["Ta", -2.25, -15.68, 4.49], ["Ta", -0.04, -13.41, 4.52], ["Ta", 2.24, -11.2, 4.48], ["Ta", 4.49, -9.0, 4.48], ["Ta", -6.74, -8.97, -2.26], ["Ta", -4.5, -6.73, -2.22], ["Ta", -2.23, -4.48, -2.22], ["Ta", 0.01, -2.27, -2.24], ["Ta", -6.72, -10.98, 0.01], ["Ta", -4.48, -8.95, 0.03], ["Ta", -2.24, -6.71, -0.01], ["Ta", -0.02, -4.49, 0.01], ["Ta", -4.51, -11.24, 2.22], ["Ta", -2.23, -8.94, 2.21], ["Ta", -0.01, -6.71, 2.24], ["Ta", 2.25, -4.5, 2.23], ["Ta", -4.48, -13.46, 4.49], ["Ta", -2.24, -11.19, 4.27], ["Ta", 0.01, -8.97, 4.47], ["Ta", -8.97, -8.94, 0.01], ["Ta", -6.72, -6.76, 0.0], ["Ta", -4.47, -4.49, -0.02], ["Ta", -2.25, -2.26, 0.01], ["Ta", 6.71, -8.96, 6.71], ["Ta", -6.73, -8.97, 2.24]]}, "run_times": ["relaxations with the learned potential PET-MAD, and not DFT, 4 runs (208 atoms): 34 to 45 s each on 4 vCPUs (AMD EPYC).", "PBEsol relaxation, in VASP, 4 runs (208 atoms): 468 to 2,584 s each on 32 vCPUs (AMD EPYC, Intel Xeon).", "r²SCAN single point with optical matrix elements, in VASP, 6 runs (208 atoms): 1,004 to 2,010 s each on 32 vCPUs (AMD EPYC, Intel Xeon).", "PBEsol single point with optical matrix elements, in VASP, 6 runs (208 atoms): 798 to 1,233 s each on 32 vCPUs (AMD EPYC, Intel Xeon).", "LDA single point with optical matrix elements, in VASP, 6 runs (208 atoms): 655 to 1,111 s each on 32 vCPUs (AMD EPYC, Intel Xeon)."]}